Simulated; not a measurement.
{"formula": "Ac2SiI2", "space_group": "R-3m", "property": "spin–orbit splittings at the band edges", "method": {"name": "r²SCAN with spin–orbit coupling", "program": "dft", "known_error": "In our tests on 11 semiconductors with no atom heavier than tellurium, r²SCAN's split-off energies were typically 5% under the measured ones (in Carrier and Wei, arXiv:cond-mat/0403409), while its gaps are usually too narrow, and its spin splittings have had only one test against measurement (Sakano et al., arXiv:1205.3005)."}, "notes": ["The bands, and so the gap, were made self-consistent with spin–orbit coupling, with no atom moved.", "The crystal has an inversion, which with time reversal keeps every level twofold, so no band's spins are split.", "Coordinates of k are in the reciprocal axes of the conventional cell."], "caution": "The crystal's structure or ground state is in some doubt; see the notes after the results.", "structure": {"cell": {"a": 4.644, "c": 33.037}, "sites": [["Ac", "6c", 0, 0, 0.3856], ["Si", "3a", 0, 0, 0], ["I", "6c", 0, 0, 0.2168]], "relaxed_in": "r²SCAN+rVV10", "starting_structure": "a calculated one from the Alexandria database"}, "values": {"r²SCAN_gap_without_the_coupling_eV": 0.62, "r²SCAN_gap_with_the_coupling_eV": 0.54, "valence_top_at": "zone-boundary point k = (0.5, 0, 0.5)", "conduction_bottom_at": "zone-boundary point k = (0, 0.5, 1)", "valence_spin_splitting_meV": 0, "valence_spin_splitting_coefficient_α_eV_Å": 0, "conduction_spin_splitting_meV": 0, "conduction_spin_splitting_coefficient_α_eV_Å": 0}, "ground_state": {"method": "r²SCAN+rVV10", "program": "dft", "energy_above_hull_meV_per_atom": 0, "magnetic_order": "none"}, "notes_on_the_results": {"notes": ["Without the coupling, neither edge is a threefold level that lies clear of the other bands, so no split-off energy is given.", "The remaining notes are on the crystal's structure and ground state.", "The crystal's relaxation moved far from the starting structure.", "The crystal's relaxation began in space group C2/m with 5 atoms in the primitive cell, and ended within 0.03 Å of the higher symmetry of space group R-3m.", "At its size, the gap in r²SCAN+rVV10 is typically 20 to 40% too narrow, by our tests, and can be under half the real one."]}, "run_times": {"this_property": ["r²SCAN single point, 2 runs (5 atoms): 7 s (50 k-points) and 18 s (192 k-points) on 4 vCPUs (AMD EPYC).", "r²SCAN single point with band energies, 2 runs (5 atoms, 120 k-points): 16 s (bands at 24 k-points) and 28 s (bands at 165 k-points) on 4 vCPUs (AMD EPYC).", "r²SCAN+SOC single point with band energies (5 atoms, 72 k-points, with a search for the band edges over many further k-points): 2.6 min on 16 vCPUs (AMD EPYC).", "Together these used 46 vCPU-minutes."]}}